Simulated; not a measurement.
{"formula": "Sc3BO6", "space_group": "Cmc2_1", "property": "infrared spectrum", "method": {"name": "r²SCAN, from the harmonic vibrations at Γ and the Born charges", "program": "dft", "known_error": "In our tests of r²SCAN on 200 measured infrared and Raman lines of 41 crystals, half of the frequencies were within 1.6% and nine in ten within 7%, soft ones worst, but no intensity was compared with a measurement."}, "notes": ["By symmetry, the optical modes are 13A2, seen in Raman spectra alone; and 16A1 + 12B1 + 16B2, seen in both Raman and infrared spectra.", "Only a few kinds of bond are examined in naming a mode's motion, so it may also stretch others.", "The lines are at their harmonic, transverse frequencies. Stability away from Γ wasn't calculated. Intensities are areas, averaged over directions and for a mole of the formula as it's written. A relative one has the largest as 100, and is null where symmetry forbids the line. Brackets give the direction of the field that is absorbed. Only the main shares of the kinetic energy are given.", "The remaining notes are on the crystal's structure and ground state.", "The gap in r²SCAN is typically 20 to 30% too narrow, by our tests."], "caution": "Some of these results are doubtful; see the notes after them.", "values": {"infrared_active_lines": 44, "strongest_line_cm-1": 855, "its_intensity_km_per_mol": 1125, "total_intensity_km_per_mol": 10654, "highest_polar_longitudinal_frequency_cm-1": 982, "lines": [{"frequency_cm-1": 155, "symmetry": "A1 (∥ c)", "relative_intensity": 6, "raman_active": true, "kinetic_energy": "O 49%, Sc 49%"}, {"frequency_cm-1": 159, "symmetry": "A2", "relative_intensity": null, "raman_active": true, "kinetic_energy": "Sc 86%"}, {"frequency_cm-1": 185, "symmetry": "B1 (∥ a)", "relative_intensity": 0, "raman_active": true, "kinetic_energy": "Sc 87%"}, {"frequency_cm-1": 202, "symmetry": "B2 (∥ b)", "relative_intensity": 3, "raman_active": true, "kinetic_energy": "Sc 84%"}, {"frequency_cm-1": 207, "symmetry": "B1 (∥ a)", "relative_intensity": 1, "raman_active": true, "kinetic_energy": "Sc 88%"}, {"frequency_cm-1": 215, "symmetry": "A2", "relative_intensity": null, "raman_active": true, "kinetic_energy": "Sc 72%, O 28%"}, {"frequency_cm-1": 231, "symmetry": "A2", "relative_intensity": null, "raman_active": true, "kinetic_energy": "Sc 54%, O 45%"}, {"frequency_cm-1": 240, "symmetry": "A1 (∥ c)", "relative_intensity": 14, "raman_active": true, "kinetic_energy": "Sc 82%, O 17%"}, {"frequency_cm-1": 248, "symmetry": "B2 (∥ b)", "relative_intensity": 24, "raman_active": true, "kinetic_energy": "Sc 76%, O 21%"}, {"frequency_cm-1": 259, "symmetry": "A1 (∥ c)", "relative_intensity": 16, "raman_active": true, "kinetic_energy": "Sc 51%, O 47%"}, {"frequency_cm-1": 263, "symmetry": "B1 (∥ a)", "relative_intensity": 80, "raman_active": true, "kinetic_energy": "O 62%, Sc 31%"}, {"frequency_cm-1": 273, "symmetry": "A2", "relative_intensity": null, "raman_active": true, "kinetic_energy": "Sc 87%"}, {"frequency_cm-1": 284, "symmetry": "B2 (∥ b)", "relative_intensity": 63, "raman_active": true, "kinetic_energy": "Sc 59%, O 38%"}, {"frequency_cm-1": 285, "symmetry": "A1 (∥ c)", "relative_intensity": 0, "raman_active": true, "kinetic_energy": "Sc 58%, O 31%"}, {"frequency_cm-1": 295, "symmetry": "A2", "relative_intensity": null, "raman_active": true, "kinetic_energy": "O 68%, Sc 32%", "motion": "turns BO₄ groups"}, {"frequency_cm-1": 298, "symmetry": "B2 (∥ b)", "relative_intensity": 5, "raman_active": true, "kinetic_energy": "O 67%, Sc 22%", "motion": "shifts BO₄ groups"}, {"frequency_cm-1": 299, "symmetry": "B1 (∥ a)", "relative_intensity": 28, "raman_active": true, "kinetic_energy": "O 93%", "motion": "turns BO₄ groups"}, {"frequency_cm-1": 321, "symmetry": "A1 (∥ c)", "relative_intensity": 20, "raman_active": true, "kinetic_energy": "O 50%, Sc 48%"}, {"frequency_cm-1": 324, "symmetry": "A2", "relative_intensity": null, "raman_active": true, "kinetic_energy": "O 63%, Sc 26%"}, {"frequency_cm-1": 326, "symmetry": "A1 (∥ c)", "relative_intensity": 7, "raman_active": true, "kinetic_energy": "O 84%", "motion": "stretches Sc–O"}, {"frequency_cm-1": 347, "symmetry": "A2", "relative_intensity": null, "raman_active": true, "kinetic_energy": "O 73%, Sc 24%", "motion": "stretches Sc–O"}, {"frequency_cm-1": 357, "symmetry": "B1 (∥ a)", "relative_intensity": 0, "raman_active": true, "kinetic_energy": "O 91%", "motion": "stretches Sc–O"}, {"frequency_cm-1": 360, "symmetry": "B2 (∥ b)", "relative_intensity": 35, "raman_active": true, "kinetic_energy": "O 58%, Sc 39%"}, {"frequency_cm-1": 373, "symmetry": "B2 (∥ b)", "relative_intensity": 2, "raman_active": true, "kinetic_energy": "Sc 62%, O 38%", "motion": "stretches Sc–O"}, {"frequency_cm-1": 377, "symmetry": "B1 (∥ a)", "relative_intensity": 16, "raman_active": true, "kinetic_energy": "O 92%", "motion": "turns BO₄ groups"}, {"frequency_cm-1": 382, "symmetry": "A1 (∥ c)", "relative_intensity": 59, "raman_active": true, "kinetic_energy": "O 74%, Sc 22%", "motion": "stretches Sc–O"}, {"frequency_cm-1": 392, "symmetry": "B1 (∥ a)", "relative_intensity": 17, "raman_active": true, "kinetic_energy": "O 92%", "motion": "stretches Sc–O"}, {"frequency_cm-1": 395, "symmetry": "A2", "relative_intensity": null, "raman_active": true, "kinetic_energy": "O 96%", "motion": "stretches Sc–O"}, {"frequency_cm-1": 405, "symmetry": "A1 (∥ c)", "relative_intensity": 63, "raman_active": true, "kinetic_energy": "O 77%, Sc 23%"}, {"frequency_cm-1": 416, "symmetry": "B2 (∥ b)", "relative_intensity": 0, "raman_active": true, "kinetic_energy": "Sc 73%, O 26%", "motion": "stretches Sc–O"}, {"frequency_cm-1": 424, "symmetry": "B1 (∥ a)", "relative_intensity": 19, "raman_active": true, "kinetic_energy": "Sc 86%"}, {"frequency_cm-1": 440, "symmetry": "A1 (∥ c)", "relative_intensity": 34, "raman_active": true, "kinetic_energy": "Sc 67%, O 32%", "motion": "stretches Sc–O"}, {"frequency_cm-1": 456, "symmetry": "A2", "relative_intensity": null, "raman_active": true, "kinetic_energy": "O 95%", "motion": "bends BO₄ groups"}, {"frequency_cm-1": 467, "symmetry": "B2 (∥ b)", "relative_intensity": 34, "raman_active": true, "kinetic_energy": "O 89%", "motion": "bends BO₄ groups"}, {"frequency_cm-1": 470, "symmetry": "A2", "relative_intensity": null, "raman_active": true, "kinetic_energy": "O 89%", "motion": "stretches Sc–O"}, {"frequency_cm-1": 470, "symmetry": "A1 (∥ c)", "relative_intensity": 10, "raman_active": true, "kinetic_energy": "O 87%", "motion": "stretches Sc–O"}, {"frequency_cm-1": 492, "symmetry": "B2 (∥ b)", "relative_intensity": 0, "raman_active": true, "kinetic_energy": "O 97%", "motion": "stretches Sc–O"}, {"frequency_cm-1": 496, "symmetry": "B1 (∥ a)", "relative_intensity": 13, "raman_active": true, "kinetic_energy": "O 94%", "motion": "bends BO₄ groups"}, {"frequency_cm-1": 525, "symmetry": "B1 (∥ a)", "relative_intensity": 42, "raman_active": true, "kinetic_energy": "O 89%", "motion": "stretches Sc–O"}, {"frequency_cm-1": 546, "symmetry": "B2 (∥ b)", "relative_intensity": 23, "raman_active": true, "kinetic_energy": "O 91%", "motion": "stretches Sc–O"}, {"frequency_cm-1": 580, "symmetry": "A1 (∥ c)", "relative_intensity": 4, "raman_active": true, "kinetic_energy": "O 92%", "motion": "bends BO₄ groups"}, {"frequency_cm-1": 615, "symmetry": "A2", "relative_intensity": null, "raman_active": true, "kinetic_energy": "O 98%", "motion": "bends BO₄ groups"}, {"frequency_cm-1": 628, "symmetry": "B2 (∥ b)", "relative_intensity": 8, "raman_active": true, "kinetic_energy": "O 99%", "motion": "bends BO₄ groups"}, {"frequency_cm-1": 647, "symmetry": "A1 (∥ c)", "relative_intensity": 0, "raman_active": true, "kinetic_energy": "O 99%", "motion": "bends BO₄ groups"}, {"frequency_cm-1": 660, "symmetry": "B2 (∥ b)", "relative_intensity": 0, "raman_active": true, "kinetic_energy": "O 98%", "motion": "bends BO₄ groups"}, {"frequency_cm-1": 665, "symmetry": "A1 (∥ c)", "relative_intensity": 10, "raman_active": true, "kinetic_energy": "O 89%", "motion": "stretches Sc–O"}, {"frequency_cm-1": 685, "symmetry": "B1 (∥ a)", "relative_intensity": 10, "raman_active": true, "kinetic_energy": "O 95%", "motion": "bends BO₄ groups"}, {"frequency_cm-1": 715, "symmetry": "A2", "relative_intensity": null, "raman_active": true, "kinetic_energy": "O 95%", "motion": "stretches Sc–O"}, {"frequency_cm-1": 750, "symmetry": "B2 (∥ b)", "relative_intensity": 0, "raman_active": true, "kinetic_energy": "O 98%", "motion": "stretches Sc–O"}, {"frequency_cm-1": 800, "symmetry": "A1 (∥ c)", "relative_intensity": 6, "raman_active": true, "kinetic_energy": "O 98%", "motion": "stretches B–O symmetrically"}, {"frequency_cm-1": 807, "symmetry": "B2 (∥ b)", "relative_intensity": 0, "raman_active": true, "kinetic_energy": "O 87%", "motion": "stretches B–O"}, {"frequency_cm-1": 817, "symmetry": "B1 (∥ a)", "relative_intensity": 84, "raman_active": true, "kinetic_energy": "B 84%", "motion": "stretches B–O antisymmetrically"}, {"frequency_cm-1": 840, "symmetry": "B2 (∥ b)", "relative_intensity": 87, "raman_active": true, "kinetic_energy": "B 81%, O 19%", "motion": "stretches B–O antisymmetrically"}, {"frequency_cm-1": 855, "symmetry": "A1 (∥ c)", "relative_intensity": 100, "raman_active": true, "kinetic_energy": "B 88%", "motion": "stretches B–O antisymmetrically"}, {"frequency_cm-1": 898, "symmetry": "A2", "relative_intensity": null, "raman_active": true, "kinetic_energy": "B 71%, O 26%", "motion": "stretches B–O antisymmetrically"}, {"frequency_cm-1": 899, "symmetry": "B2 (∥ b)", "relative_intensity": 0, "raman_active": true, "kinetic_energy": "B 77%, O 20%", "motion": "stretches B–O antisymmetrically"}, {"frequency_cm-1": 899, "symmetry": "A1 (∥ c)", "relative_intensity": 2, "raman_active": true, "kinetic_energy": "B 74%, O 23%", "motion": "stretches B–O antisymmetrically"}]}, "structure": {"cell": {"a": 8.159, "b": 10.212, "c": 4.84}, "sites": [["Sc", "4a", 0, 0.1021, 0], ["Sc", "8b", 0.1903, 0.3933, 0.0569], ["B", "4a", 0, 0.3044, 0.6066], ["O", "4a", 0, 0.2942, 0.3001], ["O", "4a", 0, 0.4411, 0.72], ["O", "8b", 0.1447, 0.24, 0.742], ["O", "8b", 0.1617, 0.0198, 0.281]], "relaxed_in": "r²SCAN", "starting_structure": "a calculated one from the Alexandria database"}, "ground_state": {"method": "r²SCAN", "program": "dft", "energy_above_hull_meV_per_atom": 56, "magnetic_order": "none"}, "notes_on_the_results": {"notes": ["The second strongest line, at 840 cm⁻¹, is 87% as strong as the strongest, so a small error could make them change places.", "The Born charges, as means over directions and each element's atoms, are 3.78 for Sc, 2.55 for B and −2.31 for O. A line's dipole needn't follow from the mean Born charges, since their principal values run from −3.06 to −1.82 for O."]}, "run_times": {"this_property": ["r²SCAN DFPT Γ-point phonons, permittivity and Born charges with their ground state (20 atoms, 54 k-points, further k-points of its own for the field's response): 3.0 min on 4 vCPUs (Intel Xeon 6975P-C)."]}}